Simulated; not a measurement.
{"formula": "FeTi4S8", "space_group": "C2/m", "property": "surface energy and work function", "of": {"face": "(2 0 -1)", "termination": "half a plane of Fe, with 4 S at 1.45 Å beneath it as cut"}, "method": {"name": "r²SCAN on a slab", "program": "dft", "known_error": "In our r²SCAN tests on four faces of Fe and Ni, work functions were 0.25 to 1.0 eV too low, and Fe's mean surface energy matched measurement; other magnets' are untested."}, "notes": ["The slab was started in the crystal's magnetic order, and no other was tried at the face.", "The surface stress is rough: in our test on one face of a metal, it went from 0.8 to 1.9 N/m with the mesh and the thickness.", "The moments are sizes, for each element's outermost atoms, however deep those lie. Each is within a sphere whose radius is about 0.4 of its atom's shortest bond, so a change in that bond at the face changes the value by that alone.", "The cut leaves half of one plane on each side, and a face that ends in a whole plane can have very different values.", "The cut breaks 7.4 Fe–S (2.45 to 2.46 Å) and 2.5 Fe–Ti (2.90 Å) bonds per nm², for the two new faces together.", "The slab is bare and stoichiometric. A learned potential (PET-OMat) chose its cut and starting positions, from which r²SCAN relaxed it. A reconstruction may have been missed, and no other thickness was tried.", "The remaining notes are on the crystal's structure and ground state.", "Without a U, r²SCAN can turn an insulating sulfide or selenide with moments into a metal, as r²SCAN did GaV₄S₈ in our tests, though most such metals had no gap in HSE06 either.", "r²SCAN can give a metal moments that are too large, or that the real one lacks, and can choose the wrong order."], "caution": "Some of these results are doubtful; see the notes after them.", "values": {"surface_energy_J_per_m2": 0.37, "work_function_eV": 4.73, "tensile_surface_stress_averaged_over_directions_N_per_m": -0.5, "outer_atoms_move_out_from_slab_middle_A": {"Fe": -0.59}, "moment_within_spheres_of_topmost_atoms_μB": {"Fe": 2.92}, "their_moment_within_spheres_in_the_crystal_μB": {"Fe": 3.16}}, "structure": {"cell": {"a": 11.51, "b": 6.867, "c": 8.221, "beta": 133.82}, "sites": [["Fe", "2a", 0, 0, 0], ["Ti", "4h", 0, 0.2598, 0.5], ["Ti", "4i", 0.2551, 0, 0.0065], ["S", "4i", 0.0356, 0, 0.331], ["S", "4i", 0.459, 0, 0.6675], ["S", "8j", 0.2091, 0.2481, 0.1684]], "relaxed_in": "r²SCAN", "starting_structure": "a calculated one from the Materials Project", "slab": {"atoms": 52, "thickness_A": 11.5, "surface_cell": {"a": 6.85, "b": 11.89, "gamma": 90.1}}}, "ground_state": {"method": "r²SCAN", "program": "dft", "energy_above_hull_meV_per_atom": 0, "magnetic_order": "ferromagnetic"}, "notes_on_the_results": {"notes": ["The atoms of so soft a crystal can stay where the learned potential left them, with forces under the limit, so the outer atoms' moves are unsure.", "Another cut of this face gives 0.41 J/m², as the mean of its two sides."]}, "run_times": {"this_property": ["The learned potential PET-OMat, first guess at the structure, which DFT may not use (13 atoms): 10 s on 4 vCPUs (AMD EPYC).", "The learned potential PET-OMat, screening and relaxations of candidate slabs, 3 runs (at most 96 atoms): from 55 s (1 face) to 4.6 min (14 faces) on 16 vCPUs (AMD EPYC), summing to 7.0 min.", "r²SCAN relaxation in a fixed cell, 4 runs (spin-polarised, cell with vacuum): from 77 s (26 atoms, 36 k-points, 6 steps) to 4.6 min (52 atoms, 24 k-points, 6 steps) on 16 vCPUs (AMD EPYC), summing to 9.1 min.", "r²SCAN single point, 8 runs (spin-polarised): from 51 s (13 atoms, 768 k-points) to 5.1 min (26 atoms, 480 k-points) on 16 vCPUs (AMD EPYC), summing to 21 min.", "Together these used 9.9 vCPU-hours.", "These runs were for 4 cuts of its faces together."]}}